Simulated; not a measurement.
{"formula": "AgAuSb", "space_group": "F-43m", "property": "optical response and colour of a metal", "method": {"name": "r²SCAN", "program": "dft", "known_error": "In our tests on 21 metals, its reflectance near 633 nm missed the measured one by 4 percentage points in the median, but by 19 to 28 in copper, TiN and AuAl₂, and in an earlier test by 38 in VN."}, "notes": ["The spectrum is that of independent particles, without local fields or spin–orbit coupling. The free electrons' damping isn't calculated, but taken as 0.1 eV. The transitions between bands are smeared by 0.1 eV, and their lifetimes, which would smooth peaks and dips, are left out.", "A reflectance is a flat surface's at normal incidence, and the colour is that of its mirror reflection in daylight. They and ε are means over polarisations. The film is free-standing and has that mean ε, and the sunlight is AM1.5G. The sphere is far smaller than the wavelength, and a value for a range is a mean over photon energy. The dip is the lowest clear local minimum from 390 to 750 nm, and its place is only rough.", "r²SCAN puts the filled d bands of Ag and Au too high, so any transitions from them begin too low, in a true metal by some tenths of an eV.", "The lowest plasmon is taken as the first energy at which ε₁ rises through zero with an ε₂ under 2, or under 5 if that zero is sharp. The strongest peak of energy loss can lie far higher. Over 8 eV ε₁ often grazes zero, so the plasmon can be many eV wide, and another zero could have counted. Its energy hasn't been tested against measurement."], "values": {"unscreened_plasma_energy_of_free_electrons_eV": 6.15, "lowest_plasmon_eV": 11.7, "interband_onset_eV": null, "reflectance_percent": {"450 nm": 50, "550 nm": 34, "633 nm": 43, "650 nm": 48}, "permittivity_at_633_nm": {"ε1": -1.7, "ε2": 7.6}, "dip_in_reflectance": {"wavelength_nm": 590, "reflectance_percent": 29}, "interband_ε2": {"0.5 eV": 28, "0.75 eV": 19, "1 eV": 9.3, "1.25 eV": 4.7, "1.5 eV": 11, "2 eV": 6.4, "3 eV": 20, "5 eV": 5.4}, "plasmonic_quality_−ε1/ε2_at_633_nm": 0.22, "colour_CIELAB": {"L*": 66, "a*": 6, "b*": -16, "C*": 18}, "sunlight_absorbed_by_an_opaque_piece_percent": 41, "daylight_through_a_10_nm_film_percent": 43, "absorption_of_a_small_sphere_in_water_um2_per_um3": {"400 to 700 nm": 15, "700 to 1350 nm": 9.5}, "mean_interband_ε2_from_800_to_2500_nm": 13}, "structure": {"cell": {"a": 6.485}, "sites": [["Ag", "4a", 0, 0, 0], ["Au", "4c", 0.25, 0.25, 0.25], ["Sb", "4b", 0.5, 0.5, 0.5]], "relaxed_in": "r²SCAN", "starting_structure": "a calculated one from the Alexandria database"}, "ground_state": {"method": "r²SCAN", "program": "dft", "energy_above_hull_meV_per_atom": 49, "magnetic_order": "none"}, "notes_on_the_results": {"notes": ["The mean ε₁ first rises through zero at 2.01 eV, but with an ε₂ of 6.8 that is too damped to count as a plasmon. The lowest zero that is sharp, or has little loss, is the plasmon at 11.70 eV.", "Up to 8 eV, the mean ε₂ of the transitions between bands has local peaks of 11 at 1.7 eV and 20 at 2.9 eV. It is already over 1 at 0.3 eV, the lowest energy that is looked at, so no onset is given. A clear window, in which it stays under 1 just above the plasmon, is looked for only where the plasmon lies under 5 eV.", "Between 0.5 and 5 eV, a small sphere of it in water absorbs with its most prominent peak at 1.97 eV, where its cross-section for each volume is 26 μm² per μm³ and ε is −1.3 + 7.4i. By 5 eV that cross-section has risen further, to 86. The sphere's plasmon needs ε₁ near −3.5 and a small ε₂."]}, "run_times": {"this_property": ["r²SCAN single point with independent-particle optics (3 atoms, 1,024 k-points, 47 bands, k·p interpolation between the k-points): 32 s on 4 vCPUs (Intel Xeon)."]}}